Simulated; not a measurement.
{"formula": "Ba2Pd6InAl", "space_group": "C2/m", "property": "optical response and colour of a metal", "method": {"name": "r²SCAN", "program": "dft", "known_error": "In our tests on 21 metals, its reflectance near 633 nm missed the measured one by 4 percentage points in the median, but by 19 to 28 in copper, TiN and AuAl₂, and in an earlier test by 38 in VN."}, "notes": ["The spectrum is that of independent particles, without local fields or spin–orbit coupling. The free electrons' damping isn't calculated, but taken as 0.1 eV. The transitions between bands are smeared by 0.1 eV, and their lifetimes, which would smooth peaks and dips, are left out.", "A reflectance is a flat surface's at normal incidence, and the colour is that of its mirror reflection in daylight. They and ε are means over polarisations. The film is free-standing and has that mean ε, and the sunlight is AM1.5G. The sphere is far smaller than the wavelength, and a value for a range is a mean over photon energy.", "The lowest plasmon is taken as the first energy at which ε₁ rises through zero with an ε₂ under 2, or under 5 if that zero is sharp."], "values": {"unscreened_plasma_energy_of_free_electrons_eV": 3.27, "least_unscreened_plasma_energy_over_polarisations_eV": 3.03, "polarisation_of_plasmon_and_onset": "in the direction in which the crystal conducts best", "lowest_plasmon_eV": null, "interband_onset_eV": null, "reflectance_percent": {"450 nm": 54, "550 nm": 53, "633 nm": 51, "650 nm": 50}, "permittivity_at_633_nm": {"ε1": 3.0, "ε2": 20}, "interband_ε2": {"0.5 eV": 44, "0.75 eV": 28, "1 eV": 18, "1.25 eV": 16, "1.5 eV": 17, "2 eV": 20, "3 eV": 10, "5 eV": 3.8}, "colour_CIELAB": {"L*": 78, "a*": -2, "b*": -1, "C*": 2}, "sunlight_absorbed_by_an_opaque_piece_percent": 47, "daylight_through_a_10_nm_film_percent": 24, "width_of_hyperbolic_range_eV": 0.0, "absorption_of_a_small_sphere_in_water_um2_per_um3": {"400 to 700 nm": 18, "700 to 1350 nm": 6.8}, "mean_interband_ε2_from_800_to_2500_nm": 23}, "structure": {"cell": {"a": 12.383, "b": 5.701, "c": 8.566, "beta": 130.82}, "sites": [["Ba", "4i", 0.2492, 0, 0.7969], ["Pd", "4i", 0.2529, 0, 0.3957], ["Pd", "8j", 0.0237, 0.2507, 0.2854], ["In", "2a", 0, 0, 0], ["Al", "2d", 0, 0.5, 0.5]], "relaxed_in": "r²SCAN", "starting_structure": "a calculated one from the Alexandria database"}, "ground_state": {"method": "r²SCAN", "program": "dft", "energy_above_hull_meV_per_atom": 90, "magnetic_order": "none"}, "notes_on_the_results": {"notes": ["The free electrons' plasma energy is 3.27 eV (3.4 at 9° from c, 3.3 along b and 3.0 nearly perpendicular to the bc plane). The plasmon is given for light polarised in the direction in which the crystal conducts best. That polarisation's ε₁ first rises through zero at 1.40 eV, but with an ε₂ of 16 that is too damped to count as a plasmon. That polarisation has no plasmon up to 24 eV.", "For light polarised in the direction in which the crystal conducts best, the ε₂ of the transitions between bands is already over 1 at 0.3 eV, the lowest energy that is looked at, so no onset is given.", "At 633 nm, depending on the polarisation, the reflectance runs from 48 to 53%, a contrast of 5 points.", "The absorption of a small sphere of it in water has no strong, clear peak between 0.5 and 5 eV, but rises to 97 μm² per μm³ by 5 eV. The sphere's plasmon needs ε₁ near −3.5 and a small ε₂.", "From 5.61 eV to 7.35 eV, ε₁ is negative for one polarisation and positive for another, and that is the widest of several such stretches. But to count as hyperbolic it has to be larger in size than ε₂ in both, and no such range is 0.05 eV wide. Within that stretch it comes nearest at 6.36 eV, where ε is −0.69 + 2.8i along c and 0.68 + 2.8i perpendicular to the bc plane."]}, "run_times": {"this_property": ["r²SCAN single point with independent-particle optics (10 atoms, 288 k-points, 144-point k-mesh for the optics, 178 bands, k·p interpolation between the k-points): 75 s on 16 vCPUs (Intel Xeon)."]}}